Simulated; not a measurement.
{"formula": "LuTaO4", "space_group": "P2/c", "property": "lattice thermal conductivity", "of": {"temperature_K": 600}, "method": {"name": "the phonons' Boltzmann equation with three-phonon, four-phonon and isotope scattering, and wave-like tunnelling between branches, on forces from r²SCAN", "program": "The DFT code, phono3py 4.13 and FourPhonon 1.3, with our own scripts for the force constants", "known_error": "In our test of r²SCAN near 300 K on 7 crystals with such strongly damped phonons, it was typically a factor of 1.4 from the measured value, and mostly too low."}, "notes": ["The crystal is taken as perfectly ordered, and any mixing of its elements on one kind of site, as in a solid solution, would usually lower the conductivity, and greatly if their masses differ widely.", "The conductivity is a mean over directions, for the perfect lattice as it is at 0 K, whether or not that survives to this temperature.", "The force constants were fitted to the forces in 118 randomly displaced supercells, with Born charges found by perturbation theory with r²SCAN.", "The strongest bonds set the cubic forces' share, which says little of a loosely held atom.", "The carriers' medians are weighted by the heat that each mode carries, and that of the free path needn't be the product of the other two. These medians follow whichever modes still carry the heat, so more scattering can raise them.", "Branches are counted from the lowest at each wavevector.", "The phonons' mesh has 729 wavevectors, and a listed mode's share of the heat is that of all its equivalent wavevectors together. The modes nearest Γ also stand for the longer waves that the mesh misses, so their shares, and those of the lowest frequencies, depend on the mesh.", "Tunnelling between branches is in the conductivity, and is left out of the shares of the heat and of the medians. Tunnelling isn't calculated again for any figure in grains, with one isotope or without four-phonon scattering.", "The grains' walls are taken to scatter every phonon.", "Wavevectors q are in the reciprocal axes of the conventional cell.", "The values leave out spin–orbit coupling.", "The remaining notes are on the crystal's structure and ground state.", "In a wide-gap oxide of Ti, V, Nb, Ta, Mo or W, the gap in r²SCAN is typically 0 to 15% below the measured edge of absorption, by our tests.", "With spin–orbit coupling a gap in r²SCAN is usually too narrow, so it needn't be nearer the real one than the gap without."], "caution": "Some of these results are doubtful; see the notes after them.", "values": {"conductivity_W_per_m_K": 2.7, "conductivity_by_axis_W_per_m_K": {"a": 3.1, "b": 1.8, "c": 3.1}, "principal_conductivities_W_per_m_K": [1.8, 2.9, 3.3], "isotopically_pure_conductivity_W_per_m_K": 2.7, "conductivity_in_100_nm_grains_W_per_m_K": 2.4, "lattice_thermal_diffusivity_mm2_per_s": 0.83, "isochoric_heat_capacity_MJ_per_m3_K": 3.21, "heat_carriers": {"median_free_path_nm": 4.3, "median_speed_km_per_s": 2.5, "median_lifetime_ps": 2.1, "percent_of_heat_capacity_that_carries_half_the_heat": 2.4}, "frequency_below_which_heat_is_carried_cm-1": {"50%": 74, "90%": 480}, "percent_of_heat_by_frequency_cm-1": {"0 to 100": 60, "100 to 200": 15, "200 to 300": 6, "300 to 400": 5, "400 to 500": 4, "500 to 600": 3, "600 to 700": 4, "over 700": 3}, "percent_of_heat_by_branch": {"1": 14, "2": 27, "3": 18, "4": 2, "5": 3, "6": 3, "7 to 36": 34}, "modes_that_carry_the_most_heat": [{"branch": 3, "at": "q = (1/9, 0, 0)", "equivalent_wavevectors": 2, "frequency_cm-1": 43, "speed_km_per_s": 5.7, "lifetime_ps": 17, "percent_of_heat": 4.0}, {"branch": 3, "at": "q = (0, 0, 1/9)", "equivalent_wavevectors": 2, "frequency_cm-1": 42, "speed_km_per_s": 5.7, "lifetime_ps": 13, "percent_of_heat": 2.9}, {"branch": 2, "at": "q = (1/9, 0, 1/9)", "equivalent_wavevectors": 2, "frequency_cm-1": 34, "speed_km_per_s": 3.0, "lifetime_ps": 34, "percent_of_heat": 1.8}, {"branch": 2, "at": "q = (0, 0, 1/9)", "equivalent_wavevectors": 2, "frequency_cm-1": 20, "speed_km_per_s": 2.7, "lifetime_ps": 29, "percent_of_heat": 1.5}, {"branch": 3, "at": "q = (1/9, 0, −1/9)", "equivalent_wavevectors": 2, "frequency_cm-1": 51, "speed_km_per_s": 5.0, "lifetime_ps": 9.3, "percent_of_heat": 1.5}, {"branch": 2, "at": "q = (0, 1/9, 0)", "equivalent_wavevectors": 2, "frequency_cm-1": 20, "speed_km_per_s": 2.9, "lifetime_ps": 24, "percent_of_heat": 1.4}, {"branch": 2, "at": "q = (0, 1/9, 1/9)", "equivalent_wavevectors": 4, "frequency_cm-1": 30, "speed_km_per_s": 3.0, "lifetime_ps": 12, "percent_of_heat": 1.3}, {"branch": 2, "at": "q = (1/9, 1/9, 1/9)", "equivalent_wavevectors": 4, "frequency_cm-1": 39, "speed_km_per_s": 2.9, "lifetime_ps": 14, "percent_of_heat": 1.2}], "heat_capacity_weighted_anharmonic_linewidth_percent_of_frequency": 5.0, "cubic_forces_at_classical_thermal_displacements_percent_of_harmonic": 20, "four_phonon_percent_of_heat_carrying_phonons_scattering": 13, "tunnelling_percent_of_conductivity": 20}, "structure": {"cell": {"a": 5.054, "b": 5.428, "c": 5.232, "beta": 96.04}, "sites": [["Lu", "2e", 0, 0.2309, 0.25], ["Ta", "2f", 0.5, 0.6967, 0.25], ["O", "4g", 0.2476, 0.0833, 0.595], ["O", "4g", 0.267, 0.4326, -0.0008]], "relaxed_in": "r²SCAN", "starting_structure": "a calculated one from the Materials Project"}, "ground_state": {"method": "r²SCAN", "program": "dft", "energy_above_hull_meV_per_atom": 0, "magnetic_order": "none"}, "notes_on_the_results": {"notes": ["The direction of the lowest principal value lies along b.", "The conductivity would be 13% higher without four-phonon scattering, and 1% lower in the relaxation-time approximation.", "Our own correction for the longest sound waves, which phono3py's mesh samples poorly, gives 8% of the conductivity.", "At 600 K its phonons are strongly damped. Heat then also shifts their frequencies, which is left out, and can change the value by a third or more.", "A separate calculation of its harmonic spectrum, by frozen waves, found no imaginary mode at its own wavevectors."]}, "run_times": {"this_property": ["Drawing of randomly displaced supercells: 2 s on 4 vCPUs (Intel Xeon).", "r²SCAN single point, 32 runs: from 10 s (48 atoms, 12 k-points) to 36 s (60 atoms, 9 k-points) on 16 vCPUs, summing to 8.6 min.", "r²SCAN single point, 90 runs: from 13 s (36 atoms, 2×2×2 k-mesh) to 91 s (60 atoms, 6 k-points) on 4 vCPUs, summing to 51 min.", "r²SCAN DFPT permittivity and Born charges with their ground state (12 atoms, 72 k-points, 288-point k-mesh for the field's response in a reduced basis): 66 s on 16 vCPUs (AMD EPYC).", "phono3py and FourPhonon, phonon Boltzmann transport with three-phonon scattering and randomly sampled four-phonon processes, after a fit of force constants to given forces (12 atoms, 729 three-phonon q-points): 8.2 min on 16 vCPUs (AMD EPYC).", "Together these used 8.2 vCPU-hours."]}}